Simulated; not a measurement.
{"formula": "Fe3CoP4", "space_group": "Pm", "property": "magnetocrystalline anisotropy and orbital moments", "method": {"name": "r²SCAN with spin–orbit coupling, in the projected form, by second variation, summed by tetrahedra, without the spins' canting", "program": "dft", "known_error": "On 20 ferromagnetic metals in our tests, given their measured structures and orders, it had the measured easy direction for 16 and the anisotropy constant within a factor of two for 10, but another order can reverse its sign. r²SCAN has no unique form for spins that can tilt. On 60 random magnets with small cells, in the DFT code but with smearing, older PAW data and coarser k-meshes, the spin–orbit part in its multicollinear form, which we trust less, differed from the projected form's by a median of 21%, and had the other sign for 6."}, "notes": ["Spin–orbit coupling is added to the collinear state by second variation. In r²SCAN the spin moments within atomic spheres are Fe1 0.94, Fe2 −1.11, Fe3 0.99, Co −0.17 μB.", "The anisotropy is for 0 K, and includes the dipolar energy. We haven't tested the orbital moments against measurements.", "The remaining notes are on the crystal's structure and ground state.", "r²SCAN puts the magnetic metals Cr, Fe and Co too low in energy beside many of their compounds, so one that has been made can seem unstable, most of all where that element is among its competing phases.", "r²SCAN can give a metal moments that are too large, or that the real one lacks, and can choose the wrong order."], "caution": "The crystal's structure or ground state is in some doubt; see the notes after the results.", "structure": {"cell": {"a": 5.094, "b": 3.122, "c": 5.672, "beta": 90.28}, "sites": [["Fe", "1a", 0, 0, 0], ["Fe", "1a", 0.501, 0, 0.1019], ["Fe", "1b", 0.5001, 0.5, 0.5033], ["Co", "1b", -0.0012, 0.5, 0.5971], ["P", "1a", 0.3087, 0, 0.7299], ["P", "1a", 0.8117, 0, 0.3731], ["P", "1b", 0.1942, 0.5, 0.2282], ["P", "1b", 0.692, 0.5, 0.8715]], "relaxed_in": "r²SCAN", "starting_structure": "a calculated one from the Open Quantum Materials Database"}, "values": {"anisotropy_constant_MJ_per_m3": 0.099, "anisotropy_energy_meV_per_magnetic_atom": 0.019, "easy_axis": "b", "hard_axis": "[1 0 0.23]", "direction_is_clear_of_the_k_point_error": true, "spin_magnetisation_T": 0.08, "orbital_moments_μB": {"spins along b": {"Fe1": 0.014, "Fe2": 0.016, "Fe3": 0.013, "Co": 0.009}, "spins along [−0.28 0 1]": {"Fe1": 0.021, "Fe2": 0.025, "Fe3": 0.022, "Co": 0.008}}}, "ground_state": {"method": "r²SCAN", "program": "dft", "energy_above_hull_meV_per_atom": 2, "magnetic_order": "ferrimagnetic", "kind_of_order_is_decided_in_this_method": false}, "notes_on_the_results": {"notes": ["In the calculated order, spins are opposed in all of the Fe1–Fe2 pairs at 2.61 Å and in all of the Fe2–Fe3 pairs at 2.76 Å. An element's sites are numbered as they come in the structure. The real crystal's pattern can be another.", "The easiest direction is b. Spins along [−0.28 0 1] cost 0.0186 meV per magnetic atom more, and along [1 0 0.23], the hardest, 0.0298. The barrier between the first two is K = 0.099 MJ/m³, to within about 0.025 from the k-points and how they are summed.", "In meV per magnetic atom, the energy along [−0.28 0 1] less that along b is made of +0.0137 from spin–orbit coupling in second variation with smearing, −0.0009 from removing the smearing and +0.0058 from the dipolar fields between the atoms (without a sample's shape). Half the change in each element's spin–orbit energy is Fe +0.0301, Co −0.0147, P −0.0017. That splits what two elements cause together equally between them, and would add up to the first part if second order were exact.", "Orbital moments are means over a site's atoms, projected on orthogonalised (Löwdin) atomic orbitals, in second variation, and positive where parallel to the atom's spin.", "The anisotropy field 2|K|/M would be 3.14 T and the hardness 4.45, but no field, magnetic hardness or energy product is given as a value where μ₀M is under 0.2 T.", "The dipolar part is summed over the spin density of the run without spin–orbit coupling. It leaves out each atom's field on itself, taking an atom to be all the points that lie nearest to it. With touching spheres as the atoms, it would be +0.0063 meV per magnetic atom, in place of +0.0058.", "In its projected form, r²SCAN sees the spin density only along the direction that is being tested, so a tilt of the spins away from that direction has no exchange field. Symmetry lets the spins cant when they lie along some of these directions. The projected form leaves out the energy of that canting, which can exceed the whole anisotropy, and reverse its sign.", "The finest k-mesh has 3,584 points. The directions' energies are summed on it by tetrahedra, which have no smearing but converge more slowly with the k-mesh. The density, the spin and orbital moments and the elements' shares have a Gaussian smearing of 0.1 eV. The PAW data and the cutoff, of 561 eV, are the defaults of the DFT code.", "The remaining notes are on the crystal's structure and ground state.", "The magnetic order is undecided, since the lowest states are too close to rank with confidence."]}, "run_times": {"this_property": ["r²SCAN single point (8 atoms, 448 k-points, spin-polarised): 76 s on 4 vCPUs (Intel Xeon).", "NumPy and SciPy, dipolar sum over the spin density: 5 s on 4 vCPUs (Intel Xeon).", "r²SCAN single point with force-theorem magnetic anisotropy, continued from the converged state (8 atoms, 448 k-points, 3,584-point k-mesh for the non-self-consistent bands, spin-polarised): 8.0 min on 4 vCPUs (Intel Xeon).", "Together these used 38 vCPU-minutes."]}}